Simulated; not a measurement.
{"formula": "SrCa2MgBr8", "space_group": "P2/m", "property": "Bader charges", "method": {"name": "r²SCAN+rVV10, with Bader's analysis of the density", "program": "our DFT code", "known_error": "In our tests on over 100 crystals, our DFT code's and VASP's mean charges of an element differed by 0.01 e in the median, and by about 0.3 e at most, in perchlorates, where our DFT code's match a calculation with all the electrons."}, "notes": ["A Bader charge is not an oxidation state: in a salt it's usually smaller, and in an alloy it also counts how the atoms share the space.", "Our own script averages the atoms' charges, and gives any maximum of the density on a bond between two like atoms of a non-metal or metalloid to those atoms.", "The remaining notes are on the crystal's structure and ground state.", "The gap of a halide in r²SCAN+rVV10 is typically 25 to 35% too narrow, by our tests."], "values": {"mean_charges_e": {"Sr": 1.6, "Ca": 1.57, "Mg": 1.72, "Br": -0.81}, "mean_basin_volumes_Å3": {"Sr": 19.5, "Ca": 13.9, "Mg": 6.1, "Br": 40.5}}, "structure": {"cell": {"a": 6.467, "b": 8.592, "c": 6.826, "beta": 90.46}, "sites": [["Sr", "1a", 0, 0, 0], ["Ca", "2l", 0.5, 0.2611, 0.5], ["Mg", "1b", 0, 0.5, 0], ["Br", "2m", 0.2638, 0, 0.6415], ["Br", "2n", 0.2448, 0.5, 0.6708], ["Br", "4o", 0.2391, 0.2773, 0.1539]], "relaxed_in": "r²SCAN+rVV10", "starting_structure": "a calculated one from the Alexandria database"}, "ground_state": {"method": "r²SCAN+rVV10", "program": "our DFT code", "energy_above_hull_meV_per_atom": 40, "magnetic_order": "none"}, "run_times": {"this_property": ["Our DFT code, r²SCAN+rVV10 single point with Bader charges (12 atoms, 96 k-points): 13 s on 16 vCPUs (Intel Xeon)."]}}